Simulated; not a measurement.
{"formula": "K2Mn3Cl8", "space_group": "C2/m", "property": "magnetic ordering temperature, exchange couplings and magnons", "method": {"name": "r²SCAN+U+rVV10 (U = 1.7 eV on Mn) fit to collinear orders' energies, with a classical Monte Carlo", "program": "The DFT code and UppASD 6.0.2", "known_error": "On oxides and fluorides with a U it was mostly too low, and came within a quarter of the measured ordering temperature for 7 of 9 in our first test but only 1 of 11 in a second, where it gave 0.1 to 2 times the measured one, and it was far too high for a ferromagnetic iodide."}, "notes": ["These values belong to the calculated collinear order, which may well not be the real one, and another order would have others.", "The couplings are from the energies of collinear orders, with the relaxed crystal held. 18 runs were made, in cells of up to 26 atoms. The k-meshes have 15 to 30 points.", "The Curie–Weiss temperature is much rougher than an ordering temperature, and can have the wrong sign where couplings compete.", "A coupling's neighbours are the number of such pairs that an atom of its first site has, on average.", "With the same couplings, quantum spins S would have mean-field and Curie–Weiss temperatures (S + 1)/S times as large as these classical ones.", "With a U the couplings and magnons may still be too strong. Classical spins order too low, which can hide that in the temperature.", "An element's sites are numbered as they come in the structure.", "The remaining notes are on the crystal's structure and ground state.", "In our tests on five chlorides and bromides, the gap in r²SCAN with a U was up to 1.5 eV too narrow.", "r²SCAN+U+rVV10 can choose the wrong magnetic order, or give one to a crystal that really has none."], "caution": "Some of these results are doubtful; see the notes after them.", "values": {"neel_temperature_K": 5.7, "mean_field_temperature_K": 15, "curie_weiss_temperature_K": 8.9, "model_keeps_the_order": null, "magnon_bandwidth_meV": null, "mean_spins_with_what_they_induce_μB": {"Mn1": 5.0, "Mn2": 5.0}, "chief_couplings": [{"pair": "Mn2–Mn2", "distance_Å": 3.61, "neighbours": 1, "spins": "opposed", "J_meV": -1.0}, {"pair": "Mn2–Mn2", "distance_Å": 3.94, "neighbours": 1, "spins": "parallel", "J_meV": 0.88}, {"pair": "Mn2–Mn2", "distance_Å": 7.41, "neighbours": 2, "spins": "half opposed", "J_meV": -0.2}, {"pair": "Mn1–Mn2", "distance_Å": 3.81, "neighbours": 4, "spins": "parallel", "J_meV": 1.06}, {"pair": "Mn1–Mn1", "distance_Å": 6.52, "neighbours": 2, "spins": "parallel", "J_meV": -0.28}]}, "structure": {"cell": {"a": 14.82, "b": 7.557, "c": 6.522, "beta": 107.93}, "sites": [["K", "4i", 0.2637, 0, 0.8322], ["Mn", "2a", 0, 0, 0], ["Mn", "4h", 0, 0.2608, 0.5], ["Cl", "4i", 0.0992, 0, 0.401], ["Cl", "4i", 0.3918, 0, 0.5482], ["Cl", "8j", 0.0981, 0.2325, 0.8916]], "relaxed_in": "r²SCAN+U+rVV10 (U = 1.7 eV on Mn)", "starting_structure": "a calculated one from the Alexandria database"}, "ground_state": {"method": "r²SCAN+U+rVV10", "program": "dft", "energy_above_hull_meV_per_atom": 25, "magnetic_order": "antiferromagnetic"}, "notes_on_the_results": {"notes": ["They are fitted to E = −Σ J e·e over pairs of unit vectors, so a positive J favours parallel spins. There are 9 couplings, out to 7.5 Å, which take in those of longer bonds. Of the couplings, 4 are too small to tell from none, and taken as none. The fit misses the energies by 0.08 meV per spin, where those energies span 3.7 meV per spin. With only 7 of the couplings it misses by 0.14, so the others may be standing in for something else, and the results are rough.", "All of one atom's couplings add up to: Mn1 +3.68, Mn2 +4.00 meV. In such a sum each counts as positive where it favours this order. In the model, parallel spins lie 0.80 meV per spin above this order, with the structure held.", "Cooled in UppASD, the model ends in a spiral or canted state, 0.01 meV per spin below this order. That gain is 0.4% of the cooled state's energy. In that state the Mn2–Mn2 pairs at 7.41 Å that are parallel in this order have a mean cosine of −0.13, and the Mn2–Mn2 pairs at 7.41 Å that are opposed in this order have a mean cosine of −0.13. The gain is under twice what the fit misses its own energies by, so it doesn't show which state is really lower.", "In a classical Monte Carlo (UppASD) the cooled state orders at 5.7 K, against 15 K in mean field. That state isn't the collinear order that was calculated, but is nearly level with it and has no net moment either, so its temperatures are taken for the crystal's."]}, "run_times": {"this_property": ["r²SCAN+U+rVV10 single point, 15 runs (26 atoms, spin-polarised): from 7 s to 31 s (both of those: 18 k-points) on 16 vCPUs, summing to 3.9 min.", "r²SCAN+U+rVV10 single point, 3 runs (13 atoms, 30 k-points, spin-polarised): 21 to 30 s each on 4 vCPUs (Intel Xeon), summing to 73 s.", "UppASD, classical Heisenberg Monte Carlo temperature scan with the model's ground state (6 spins and 18 couplings per cell, supercells of some thousands of spins): 18 s on 16 vCPUs (Intel Xeon).", "Together these used 72 vCPU-minutes."]}}